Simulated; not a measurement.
{"formula": "C10H4O4Pb", "space_group": "P-1", "property": "band gap", "method": {"name": "HSE06, without phonons or spin–orbit coupling, but for the values that name the coupling", "program": "dft", "known_error": "In our tests on 150 semiconductors to which it gave 1 to 4 eV, HSE06 missed the measured gap by 0.3 eV on average, and was up to about 1 eV too narrow in ionic ones."}, "notes": ["The change that spin–orbit coupling makes to the gap is from HSE06 made self-consistent with it.", "Coordinates of k are in the reciprocal axes of the conventional cell."], "structure": {"cell": {"a": 9.403, "b": 9.969, "c": 10.1, "alpha": 101.47, "beta": 91.79, "gamma": 108.52}, "sites": [["Pb", "2i", 0.0615, 0.4695, 0.1804], ["Pb", "2i", 0.2797, 0.901, 0.0485], ["H", "2i", 0.0004, 0.0392, 0.8233], ["H", "2i", 0.1717, 0.54, 0.5367], ["H", "2i", 0.1947, 0.2649, 0.5186], ["H", "2i", 0.2563, 0.8594, 0.5399], ["H", "2i", 0.2542, 0.3668, 0.9755], ["H", "2i", 0.442, 0.794, 0.2611], ["H", "2i", 0.518, 0.1403, 0.2693], ["H", "2i", 0.492, 0.3869, 0.293], ["C", "2i", 0.0202, 0.2775, 0.7245], ["C", "2i", 0.0632, 0.0453, 0.7354], ["C", "2i", 0.0856, 0.1615, 0.6724], ["C", "2i", 0.0875, 0.8083, 0.7493], ["C", "2i", 0.1222, 0.9358, 0.6857], ["C", "2i", 0.1745, 0.1724, 0.565], ["C", "2i", 0.2099, 0.9448, 0.5773], ["C", "2i", 0.241, 0.0662, 0.5194], ["C", "2i", 0.2539, 0.5545, 0.4652], ["C", "2i", 0.2996, 0.6139, 0.8866], ["C", "2i", 0.3369, 0.3815, 0.903], ["C", "2i", 0.3424, 0.0861, 0.4182], ["C", "2i", 0.3485, 0.5724, 0.386], ["C", "2i", 0.3657, 0.1512, 0.9351], ["C", "2i", 0.3723, 0.5016, 0.8447], ["C", "2i", 0.4071, 0.2776, 0.8689], ["C", "2i", 0.4339, 0.1116, 0.3372], ["C", "2i", 0.4548, 0.5885, 0.2883], ["C", "2i", 0.4784, 0.5184, 0.7509], ["C", "2i", 0.491, 0.7094, 0.2285], ["O", "2i", 0.0457, 0.3845, 0.6677], ["O", "2i", 0.0555, 0.731, 0.1746], ["O", "2i", 0.0696, 0.8266, 0.8754], ["O", "2i", 0.0701, 0.6853, 0.6758], ["O", "2i", 0.1778, 0.579, 0.9441], ["O", "2i", 0.2745, 0.1454, 0.0231], ["O", "2i", 0.3624, 0.7396, 0.8695], ["O", "2i", 0.4232, 0.0509, 0.8979]], "relaxed_in": "r²SCAN+rVV10", "starting_structure": "a measured one from the Crystallography Open Database"}, "values": {"band_gap_eV": 3.82, "gap_type": "indirect", "valence_top_at": "Γ", "conduction_bottom_at": "zone-boundary point k = (0.5, −0.5, 0.5)", "least_direct_gap_eV": 3.88, "least_direct_gap_at": "Γ", "band_gap_with_spin_orbit_eV": 3.77, "least_direct_gap_with_spin_orbit_eV": 3.86}, "ground_state": {"method": "r²SCAN+rVV10", "program": "dft", "energy_above_hull_meV_per_atom": 287, "band_gap_eV": 3.08, "band_gap_with_spin_orbit_eV": 3.05, "magnetic_order": "none"}, "run_times": {"this_property": ["HSE06 single point with band energies, 2 runs (76 atoms, 8 k-points): 47 s (bands at 4 k-points) and 47 s (bands at 1 k-point) on 32 vCPUs (Intel Xeon).", "HSE06+SOC single point with band energies (76 atoms, 8 k-points, bands at 1 k-point): 7.0 min on 32 vCPUs (Intel Xeon).", "Together these used 4.6 vCPU-hours."]}}